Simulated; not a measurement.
{"formula": "Ti2RuZn", "space_group": "P4/mmm", "property": "relaxed structure and formation energy", "method": {"name": "r²SCAN", "program": "dft", "known_error": "On alloys and other crystals with few anions or none in our tests, it missed measured formation enthalpies by 0.05 eV per atom and volumes by 1.5% on average. Its competing phases and elements may have used any of our builds. Put on one zero, their energies agreed within 0.13 meV per atom in nine of ten, but about one magnetic run in fifty ended in another state."}, "notes": ["A learned potential took the relaxation's first steps, and DFT finished it. No distortion of lower symmetry was looked for, except any that an order of spins or orbitals brings, so the crystal may be unstable against one.", "The hull is built from a list of measured and predicted phases of these elements, in the same method. Most of those were relaxed by a learned potential and then loosely by DFT, which in a few left the potential's cell as it was.", "In our tests the cohesive energies of 22 transition metals missed by 0.4 eV per atom on average, and a compound carries its elements' errors in proportion.", "The states at the Fermi level are averaged over about 0.1 eV.", "The formation energy is relative to ω-Ti (lower in r²SCAN than its usual form), hcp Ru and hcp Zn."], "structure": {"cell": {"a": 3.086, "c": 6.224}, "sites": [["Ti", "2g", 0, 0, 0.242], ["Ru", "1c", 0.5, 0.5, 0], ["Zn", "1d", 0.5, 0.5, 0.5]], "relaxed_in": "r²SCAN", "before_relaxation": {"source": "a calculated one from the Alexandria database", "space_group": "P4/mmm", "cell": {"a": 3.101, "c": 6.281}, "sites": [["Ti", "2g", 0, 0, 0.2412], ["Ru", "1c", 0.5, 0.5, 0], ["Zn", "1d", 0.5, 0.5, 0.5]]}}, "values": {"formation_energy_eV_per_atom": -0.512, "energy_above_hull_meV_per_atom": 38, "cohesive_energy_eV_per_atom": 4.8, "band_gap_eV": 0.0, "states_at_fermi_level_per_eV_per_atom": 0.34, "unenhanced_sommerfeld_coefficient_mJ_per_K2_per_mol_of_atoms": 0.8, "density_g_per_cm3": 7.34, "volume_Å3_per_atom": 14.82, "magnetic_order": "none", "dimensions_of_bonding": 3, "is_polar": false, "nearest_neighbours_Å": {"Ti–Ru": 2.65, "Ti–Zn": 2.71}, "neighbours": {"Ti": "4 Ru at 2.65 Å, 4 Zn at 2.71 Å and 6 Ti (1 at 3.01, 4 at 3.09 and 1 at 3.21 Å)", "Ru": "8 Ti at 2.65 Å, 4 Ru at 3.09 Å and 2 Zn at 3.11 Å", "Zn": "8 Ti at 2.71 Å, 4 Zn at 3.09 Å and 2 Ru at 3.11 Å"}, "lowest_mixture_of_other_formulas": [{"formula": "TiRu", "space_group": "Pm-3m", "share_of_atoms": 0.5, "formation_energy_eV_per_atom": -0.839, "structure_is_from": "the Materials Project"}, {"formula": "TiZn", "space_group": "P4/mmm", "share_of_atoms": 0.5, "formation_energy_eV_per_atom": -0.263, "structure_is_by_analogy": true}], "energy_above_that_mixture_meV_per_atom": 38}, "notes_on_the_results": {"notes": ["Another structure of this formula, one built by analogy with a form of Ti₂TcZn, in space group Fm-3m, lies 84 meV per atom above the crystal.", "No lower state came from starting with parallel spins."]}, "run_times": {"relaxation_and_ground_state": ["The learned potential PET-MAD, first guess at the structure, which DFT may not use (4 atoms): 13 s on 4 vCPUs (AMD EPYC).", "r²SCAN single point, 4 runs (4 atoms): from 6 s (512 k-points, light settings) to 8 s (512 k-points, spin-polarised, light settings) on 4 vCPUs (AMD EPYC), summing to 29 s.", "r²SCAN relaxation (4 atoms, 576 k-points, 5 steps): 9 s on 4 vCPUs (AMD EPYC).", "r²SCAN relaxation (4 atoms, 3,388 k-points, 5 steps): 11 s on 16 vCPUs (AMD EPYC).", "r²SCAN single point with band energies (4 atoms, 810 k-points, bands at 325 k-points): 10 s on 4 vCPUs (AMD EPYC).", "Together these used 7.0 vCPU-minutes."]}}